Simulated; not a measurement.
{"formula": "CaMg5In2", "space_group": "Immm", "property": "Bader charges", "method": {"name": "r²SCAN, with Bader's analysis of the density", "program": "our DFT code", "known_error": "In our tests on over 100 crystals, our DFT code's and VASP's mean charges of an element differed by 0.01 e in the median, and by about 0.3 e at most, in perchlorates, where our DFT code's match a calculation with all the electrons."}, "notes": ["A Bader charge is not an oxidation state: in a salt it's usually smaller, and in an alloy it also counts how the atoms share the space.", "Our own script averages the atoms' charges, and gives any maximum of the density on a bond between two like atoms of a non-metal or metalloid to those atoms.", "Electrons between the atoms, as in an electride, count as an atom's unless the density has a maximum there."], "caution": "Some of these results are doubtful; see the notes after them.", "structure": {"cell": {"a": 3.641, "b": 9.21, "c": 11.704}, "sites": [["Ca", "2a", 0, 0, 0], ["Mg", "2d", 0.5, 0, 0.5], ["Mg", "8l", 0, 0.2079, 0.3629], ["In", "4j", 0.5, 0, 0.236]], "relaxed_in": "r²SCAN", "starting_structure": "a calculated one from the Alexandria database"}, "values": {"mean_charges_e": {"Ca": 1.3, "Mg": null, "In": -2.8}, "mean_basin_volumes_Å3": {"Ca": 16.7, "Mg": 13.5, "In": 52.3}, "electrons_outside_the_atoms_per_formula_unit": null}, "ground_state": {"method": "r²SCAN", "program": "our DFT code", "energy_above_hull_meV_per_atom": 29, "magnetic_order": "none"}, "notes_on_the_results": {"notes": ["The density has maxima away from the nuclei, whose 0.68 electrons per formula unit belong to no atom.", "Some are so faint that a small change of the density could remove them. Mg has +1.00 e with them and about +0.86 without, so its charge is not settled.", "The basins leave out 4% of the cell, where the density is under 0.001 electrons per bohr³ or belongs to no atom.", "The remaining notes are on the crystal's structure and ground state.", "The crystal's relaxation moved far from the starting structure."]}, "run_times": {"this_property": ["Our DFT code, r²SCAN single point with Bader charges (8 atoms, 540 k-points): 33 s on 4 vCPUs (AMD EPYC)."]}}